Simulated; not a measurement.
{"property": "how strain changes a point defect's energies", "host": "rock-salt TiC", "formula": "TiC", "defect": "a vacancy of Ti", "symbol": "v_Ti", "method": "Plane-wave PAW DFT, in a supercell of 128 sites with 6×6×6 k-points, Methfessel–Paxton smearing of 0.2 eV and the defect's own symmetry, at 0 K and without vibrations, dispersion or spin–orbit coupling. It started on that site and was rattled and relaxed, and no other site was searched. PBEsol relaxed the atoms to 0.005 eV/Å without strain, and to 0.01 at each strain of the series. r²SCAN and RPBE each moved the atoms again, without strain. Each method has its own lattice and elastic constants, and its cutoff's middle is 390 eV in PBEsol, 450 eV in r²SCAN and 390 eV in RPBE. Each relaxed cell was searched for lower electronic states of that symmetry. A strained one starts from the unstrained structure and magnetic order, so another form may come lower under strain. Dipoles come from the stress less the perfect supercell's, averaged over the defect's own symmetry.", "known_error": "On about 4×4×4 k-points the main method (PBEsol, or RPBE in Fe, Co and Ni) missed 63 measured volumes of solutes and vacancies in elemental metals by just over 25% of their mean size on average, with every clear sign right, which narrowly fails a mark that was set beforehand. It was worst in iron and for both vacancies that were checked, whose contractions came out about twice the measured ones. No compound was checked. The series' departures from straight lines depend on the k-mesh, and are unsure.", "definitions": "Strain and stress are positive in tension. The conventional cell's a lies along x and its b in the plane of x and y, and tensors are listed as xx, yy, zz, yz, xz and xy. The elastic dipole is minus the formation energy's slope in the strain, with the atoms' chemical potentials fixed. The relaxation volume is that energy's slope in the pressure, where 1 Å³ is 6.24 meV/GPa. It's the crystal's change of volume at a fixed number of sites. An atom's listed neighbours are only its nearest, and may leave out bonds that are over about a tenth longer. So these volumes and the series leave out the new site that a vacancy's atom may take elsewhere, which its formation volume and enthalpy would include. Under biaxial strain the crystal is a film on the named plane with a free face, and under uniaxial stress a bar along the named direction with free sides, both by linear elasticity.", "notes": [], "host_crystal": {"space_group": "Fm-3m", "a_b_c_Å": {"PBEsol": [4.293, 4.293, 4.293], "r²SCAN": [4.327, 4.327, 4.327], "RPBE": [4.359, 4.359, 4.359]}, "volume_per_atom_Å3": {"PBEsol": 9.89, "r²SCAN": 10.13, "RPBE": 10.36}, "bulk_modulus_GPa": {"PBEsol": 268, "r²SCAN": 263, "RPBE": 238}, "elastic_constants_in_PBEsol_GPa": {"C11": 556, "C12": 124, "C44": 173}}, "structure_in_PBEsol": {"point_group_within_0.04_Å": "m-3m", "in_words": "A site of Ti, which in the perfect crystal has 6 neighbours at a mean 2.15 Å, is empty, with 6 C at 2.20 Å from its middle.", "nearest_atoms_Å": ["C 2.20 0.00 0.00", "C 0.00 -2.20 0.00", "C 0.00 0.00 2.20", "C 0.00 2.20 0.00", "C 0.00 0.00 -2.20", "C -2.20 0.00 0.00"]}, "elastic_dipole_eV": {"PBEsol": [-1.6, -1.6, -1.6, 0.0, 0.0, 0.0], "r²SCAN": [-0.6, -0.6, -0.6, 0.0, 0.0, 0.0], "RPBE": [-0.7, -0.7, -0.7, 0.0, 0.0, 0.0]}, "relaxation_volume_Å3": {"PBEsol": -1.0, "r²SCAN": -0.4, "RPBE": -0.5}, "slopes_of_the_formation_energy": {"meV_per_%_of_biaxial_strain": {"(0 0 1)": {"PBEsol": 25, "r²SCAN": 10, "RPBE": 10}}, "meV_per_%_of_strain_under_uniaxial_stress": {"[1 0 0]": {"PBEsol": 10, "r²SCAN": 4, "RPBE": 4}}}, "agreement_of_the_methods": "Each of the defect's volumes and slopes has 3 methods. Of the 3 that aren't close to zero, they agree on every sign, and their range is a median 62% of the largest size.", "series_in_PBEsol": {"hydrostatic_pressure": {"volume_change_%": [-1.5, 0.0, 1.5], "pressure_GPa": [4.15, 0.0, -3.89], "defect": {"change_in_formation_energy_meV": [-30, 0, 18], "mean_distance_from_an_empty_site_of_Ti_to_its_neighbours_Å": [2.18, 2.199, 2.219]}}, "biaxial_strain_on_(0 0 1)": {"strain_%": [-2.0, -1.0, 0.0, 1.0, 2.0], "stress_GPa": [-14.02, -6.61, 0.0, 5.9, 11.16], "volume_change_per_unit_strain": 1.55, "defect": {"change_in_formation_energy_meV": [-152, -49, 0, 3, -32], "mean_distance_from_an_empty_site_of_Ti_to_its_neighbours_Å": [2.157, 2.179, 2.199, 2.218, 2.236]}}, "uniaxial_stress_along_[1 0 0]": {"strain_%": [-1.0, 0.0, 1.0], "stress_GPa": [-5.38, 0.0, 4.84], "volume_change_per_unit_strain": 0.64, "defect": {"change_in_formation_energy_meV": [-23, 0, -2], "mean_distance_from_an_empty_site_of_Ti_to_its_neighbours_Å": [2.191, 2.199, 2.207]}}}, "run_times": ["PBEsol relaxation, in the DFT code (127 atoms): 37 s on 32 vCPUs (AMD EPYC).", "PBEsol relaxation and search for lower states of the perfect supercell, in the DFT code (128 atoms): 54 s on 32 vCPUs (AMD EPYC).", "PBEsol relaxation and search for lower states, in the DFT code (127 atoms): 258 s on 32 vCPUs (AMD EPYC).", "PBEsol relaxations and searches for lower states under strain of the perfect supercell, in the DFT code, 3 runs (128 atoms): 163 to 793 s each on 32 vCPUs (AMD EPYC).", "PBEsol relaxations and searches for lower states under strain, in the DFT code, 3 runs (127 atoms): 433 to 821 s each on 32 vCPUs (AMD EPYC, Intel Xeon).", "r²SCAN relaxation and search for lower states of the perfect supercell, in the DFT code (128 atoms): 128 s on 32 vCPUs (AMD EPYC).", "r²SCAN relaxation and search for lower states, in the DFT code (127 atoms): 621 s on 32 vCPUs (Intel Xeon).", "RPBE relaxation and search for lower states of the perfect supercell, in the DFT code (128 atoms): 79 s on 32 vCPUs (AMD EPYC).", "RPBE relaxation and search for lower states, in the DFT code (127 atoms): 146 s on 32 vCPUs (AMD EPYC)."]}